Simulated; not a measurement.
{"material": "AuCd", "structure_type": "space group Pm-3m", "space_group": "Pm-3m (221)", "method": "Plane-wave PAW DFT, on a perfect, fully ordered crystal. r²SCAN, PBEsol and RPBE each relaxed it at 0 K within its space group, and searched its primitive cell for a lower electronic or magnetic state. Each keeps its own lattice. The main method is r²SCAN, whose lattice and moments any further method takes, with no such search. Spin–orbit coupling is left out unless it's named. The linearised Boltzmann equation was solved with harmonic phonons and their couplings from density-functional perturbation theory. It leaves out thermal expansion, anharmonicity, defects, and scattering by other electrons or by spins. A mean resistivity is that of the mean conductivity. A mean free path is the Fermi surface's ρλ over the resistivity, unless it's weighted by the current.", "lab_check": "This method missed its lab check. At room temperature the main method differed from the measured phonon-limited resistivities of 10 compounds by a factor of 1.6 on average (7 too low). Studies of one compound can differ by 70%. It differed from 16 less certain values, most of which include defects' resistance, by a factor of 1.9 on average (15 too low).", "conventional_cell_by_method": {"r²SCAN": {"a_A": 3.3522}, "PBEsol": {"a_A": 3.3176}, "RPBE": {"a_A": 3.4318}}, "primitive_cell_in_r²SCAN": {"vectors_A": [[3.3522, 0.0, 0.0], [0.0, 3.3522, 0.0], [0.0, 0.0, 3.3522]], "fractional_sites": [["Au", 0.0, 0.0, 0.0], ["Cd", 0.5, 0.5, 0.5]]}, "doubts": ["Some of these results are doubtful; see the notes after them."], "no_result_at_295_K": {"r²SCAN": "Its harmonic phonons have imaginary modes, of up to 2.9i meV, beside which the resistivity has no converged value. With any such modes left out, the bulk's mean came to 10.5 µΩ cm at 295 K, which may be far off.", "PBEsol": "Its harmonic phonons have imaginary modes, of up to 3.2i meV, beside which the resistivity has no converged value. With any such modes left out, the bulk's mean came to 8.84 µΩ cm at 295 K, which may be far off.", "RPBE": "Its harmonic phonons have imaginary modes, of up to 2.6i meV, beside which the resistivity has no converged value. With any such modes left out, the bulk's mean came to 12.4 µΩ cm at 295 K, which may be far off.", "r²SCAN with spin–orbit coupling": "Its harmonic phonons have imaginary modes, of up to 3.2i meV, beside which the resistivity has no converged value. With any such modes left out, the bulk's mean came to 11.4 µΩ cm at 295 K, which may be far off."}, "no_result_at_373_K": {"r²SCAN": "Its harmonic phonons have imaginary modes, of up to 2.9i meV, beside which the resistivity has no converged value. With any such modes left out, the bulk's mean came to 13.3 µΩ cm at 373 K, which may be far off.", "PBEsol": "Its harmonic phonons have imaginary modes, of up to 3.2i meV, beside which the resistivity has no converged value. With any such modes left out, the bulk's mean came to 11.2 µΩ cm at 373 K, which may be far off.", "RPBE": "Its harmonic phonons have imaginary modes, of up to 2.6i meV, beside which the resistivity has no converged value. With any such modes left out, the bulk's mean came to 15.6 µΩ cm at 373 K, which may be far off.", "r²SCAN with spin–orbit coupling": "Its harmonic phonons have imaginary modes, of up to 3.2i meV, beside which the resistivity has no converged value. With any such modes left out, the bulk's mean came to 14.4 µΩ cm at 373 K, which may be far off."}, "no_result_at_673_K": {"r²SCAN": "Its harmonic phonons have imaginary modes, of up to 2.9i meV, beside which the resistivity has no converged value. With any such modes left out, the bulk's mean came to 23.7 µΩ cm at 673 K, which may be far off.", "PBEsol": "Its harmonic phonons have imaginary modes, of up to 3.2i meV, beside which the resistivity has no converged value. With any such modes left out, the bulk's mean came to 19.8 µΩ cm at 673 K, which may be far off.", "RPBE": "Its harmonic phonons have imaginary modes, of up to 2.6i meV, beside which the resistivity has no converged value. With any such modes left out, the bulk's mean came to 27.8 µΩ cm at 673 K, which may be far off.", "r²SCAN with spin–orbit coupling": "Its harmonic phonons have imaginary modes, of up to 3.2i meV, beside which the resistivity has no converged value. With any such modes left out, the bulk's mean came to 25.6 µΩ cm at 673 K, which may be far off."}, "notes_on_the_results": {"doubts": ["Its lattice has imaginary harmonic phonons at 295 K in r²SCAN, PBEsol, RPBE and r²SCAN with spin–orbit coupling, of up to 3.2i meV. Whether the real crystal keeps this structure wasn't calculated."]}, "run_times": ["r²SCAN relaxation of the crystal, with a search for lower electronic states, in the DFT code (2 atoms): 15 s on 32 vCPUs (AMD EPYC).", "PBEsol relaxation of the crystal, with a search for lower electronic states, in the DFT code (2 atoms): 19 s on 32 vCPUs (Intel Xeon).", "RPBE relaxation of the crystal, with a search for lower electronic states, in the DFT code (2 atoms): 12 s on 32 vCPUs (AMD EPYC).", "r²SCAN phonons and phonon-limited resistivity, in the DFT code, 3 runs (2 atoms): 28 to 74 s each on one H100.", "PBEsol phonons and phonon-limited resistivity, in the DFT code, 2 runs (2 atoms): 36 to 38 s each on one H100.", "RPBE phonons and phonon-limited resistivity, in the DFT code, 2 runs (2 atoms): 41 to 42 s each on one H100.", "r²SCAN with spin–orbit coupling phonons and phonon-limited resistivity, in the DFT code, 2 runs (2 atoms): 54 to 65 s each on one H100."]}